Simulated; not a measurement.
{"formula": "Pu(BH4)2", "space_group": "R-3m", "property": "lattice thermal conductivity", "of": {"temperature_K": 300}, "method": {"name": "the phonons' Boltzmann equation with three-phonon, four-phonon and isotope scattering but none by electrons or spins, and wave-like tunnelling between branches, on forces from r²SCAN", "program": "The DFT code, phono3py 4.13 and FourPhonon 1.3, with our own scripts for the force constants", "known_error": "In our tests near 300 K, some in PBEsol, crystals that were too anharmonic for this method or had imaginary modes came out at 0.3 to 4 times the measured value."}, "notes": ["The crystal is taken as perfectly ordered, and any mixing of its elements on one kind of site, as in a solid solution, would usually lower the conductivity, and greatly if their masses differ widely.", "An element's sites are numbered in the order in which the structure lists them.", "The supercells' electrons are smeared by 0.2 eV, which weakens any anomaly that comes from the Fermi surface.", "Pu is taken as one isotope, and the defects that radioactive decay leaves in a real crystal, which lower its conductivity, are left out.", "Wavevectors q are in the reciprocal axes of the conventional cell.", "The vibrations are calculated without spin–orbit coupling, which can shift them with such heavy atoms.", "We haven't tested the vibrations of any compound of Np, Pu, Am or Cm against measurement.", "The remaining notes are on the crystal's structure and ground state.", "A partly filled 5f shell has several states in r²SCAN, and a calculation can end in one that is up to 0.1 eV per atom above the lowest, with another gap and another ranking of the magnetic orders. In our tests, r²SCAN's volumes for metals with moments on plutonium ran from 6% too small to 10% too large.", "The ground state's moments on plutonium are the spins alone, without the orbital moments that spin–orbit coupling brings. The real moments on plutonium, and their order, may be quite different, and in many such metals they vanish.", "DFT can miss strong correlation in the 5f bands of plutonium, so the real states at the Fermi level may be quite different.", "r²SCAN can give a metal moments that are too large, or that the real one lacks, and can choose the wrong order."], "caution": "Some of these results are doubtful; see the notes after them.", "values": {"conductivity_W_per_m_K": null}, "structure": {"cell": {"a": 4.56, "c": 15.386}, "sites": [["Pu", "3a", 0, 0, 0], ["B", "6c", 0, 0, 0.2344], ["H", "6c", 0, 0, 0.1562], ["H", "18h", 0.1481, 0.8519, 0.2597]], "relaxed_in": "r²SCAN", "starting_structure": "a calculated one from the Alexandria database"}, "ground_state": {"method": "r²SCAN", "program": "dft", "energy_above_hull_meV_per_atom": 48, "magnetic_order": "ferromagnetic", "kind_of_order_is_decided_in_this_method": false}, "notes_on_the_results": {"notes": ["The conductivity isn't settled, since the calculation gives its phonons a mean width of 13.6% of their frequencies, which is too wide for the method, whose limit is 8%. That width may be the method's error, since the crystal has stiff bonds, with phonons up to 2544 cm⁻¹, and where such bonds swing, as in a molecular ion, this method can overstate four-phonon scattering. Without four-phonon scattering, whose calculated rates are unsure once they are so high, the mean width would be 5.8%. The fitted force constants give no imaginary phonon.", "The solution itself came to 2.06 W/(m K), as a mean over directions. That and the figures below may be far off, and count as no values. In our tests, crystals that were too anharmonic mostly came out at 0.4 to 0.9 times their measured conductivities, but CuI at 4 times. The force constants were fitted to the forces in 92 randomly displaced supercells, without the long-range forces of Born charges, which need a gap.", "By direction, the solution came to 1.75 W/(m K) in the plane of a and b, and 2.69 along c.", "The forces are those of the ferromagnetic state that was calculated, at 0 K. Heat that the spins carry is left out, and so is their scattering of phonons. That scattering would lower the lattice's part, above all where the spins are disordered. In r²SCAN the crystal has no gap, or one of under 0.1 eV. Heat that electrons carry, which is most of a good metal's, is left out, and so is their scattering of phonons. In our test, InAs, InSb and black phosphorus, whose calculated gaps are under 0.1 eV, came within 13% of their measured conductivities. Cu, TiC and θ-TaN came within 15% of the lattice's part in published calculations that have that scattering, but W was 4 times as high. Al was about 2 to 3.5 times as high as published even without it. TiN, HfN, TaC and NbC, which were checked for their high values, were 4 to 9 times as high as published lattice parts.", "The heat capacity is 2.03 MJ/(m³ K). In displacements as large as classical thermal motion's, the cubic forces are 20% of the harmonic ones. The strongest bonds set that figure, which says little of a loosely held atom. Over all the modes, most of which carry little heat, the phonons' widths are on average 13.6% of their frequencies, and would be 5.8% without four-phonon scattering. Four-phonon collisions make 12% of the scattering of those that carry the heat.", "Half of the heat is carried by phonons below 38 cm⁻¹, and nine tenths below 70, in a spectrum that reaches 2544 and whose widest gap runs from 1236 to 2265. Half is carried by free paths of over 24 nm, in modes that hold 0.91% of the heat capacity. Half is carried by phonons that are faster than 1.7 km/s, and half by those that live longer than 16 ps. These medians follow whichever modes still carry the heat, so more scattering can raise them.", "By frequency, in steps of 25 cm⁻¹ from zero, the shares of the heat are 19, 53, 19, 0, 0, 0, 1, 2 and 2%, with 5% above 225. By branch, counted from the lowest at each wavevector, the first 6 carry 29, 25, 37, 1, 3 and 1%, and the other 27 together 3%.", "These are the 8 modes with the largest shares of the heat on this mesh of 729 wavevectors, each with its number of equivalent wavevectors, its frequency, speed and lifetime, and their joint share: branch 3 at q = (1/9, 0, 0), ×6, 29 cm⁻¹, 2.6 km/s, 25 ps, 7.2%; branch 1 at q = (1/9, 0, 1/3), ×6, 23 cm⁻¹, 1.7 km/s, 46 ps, 4.5%; branch 3 at q = (0, 0, 1/3), ×2, 29 cm⁻¹, 3.8 km/s, 27 ps, 4.5%; branch 1 at q = (1/9, 0, 0), ×6, 17 cm⁻¹, 1.7 km/s, 38 ps, 4.4%; branch 3 at q = (0, 1/9, 1/3), ×6, 39 cm⁻¹, 2.7 km/s, 18 ps, 4.3%; branch 2 at q = (1/9, 0, 0), ×6, 21 cm⁻¹, 2.1 km/s, 22 ps, 4.0%; branch 3 at q = (1/9, 0, 1/3), ×6, 39 cm⁻¹, 2.7 km/s, 16 ps, 3.9%; branch 2 at q = (0, 1/9, 1/3), ×6, 26 cm⁻¹, 2.0 km/s, 20 ps, 2.8%. The modes nearest Γ also stand for the longer waves that the mesh misses, so their shares, and those of the lowest frequencies, depend on the mesh.", "It would be 13% higher without four-phonon scattering, the same with one isotope of each element, and 2% lower by relaxation times, which treat every collision as resisting the flow. Tunnelling between modes gives 18% of it, or 0.37 W/(m K), which is left out of the shares of the heat above. Our own correction for the longest sound waves, which phono3py's mesh samples poorly, gives 14% of the conductivity. In grains of 100 nm, whose walls scatter every phonon, it is 1.63 W/(m K), or 79% as much. That includes 0.37 W/(m K) of tunnelling, which was calculated again with the walls' scattering added to the modes' widths. Of the heat in those grains, tunnelling aside, half is carried below 40 cm⁻¹ and nine tenths below 184, and the lowest three branches carry 89%. With tunnelling, the conductivity within such a grain is 1.40 W/(m K) along a, 1.40 along b and 2.08 along c. Tunnelling isn't calculated again for the mean values without four-phonon scattering and with one isotope of each element, but is held at 0.37 W/(m K).", "By the fitted force constants, the lowest optical mode at Γ is 154 cm⁻¹, moving the atoms mostly perpendicular to c, with 65% of its kinetic energy on B, 25% on H (14% on H2 and 11% on H1) and 11% on Pu; and the lowest mode of the waves that double the cell, at q = (0, 0, 3/2), is 40 cm⁻¹, moving the atoms mostly perpendicular to c, with 98% of its kinetic energy on Pu. A mode can be low because its atoms are heavy, so these shares needn't show which atom is held most loosely.", "At 300 K its phonons are strongly damped. Heat then also shifts their frequencies, which is left out, and can change the value by a third or more. The widths and the four-phonon share may be too high, and the conductivity too low, since the crystal has stiff bonds, with phonons up to 2544 cm⁻¹, and where such bonds swing, as in a molecular ion, this method can overstate four-phonon scattering. Hydrogen's zero-point motion is large, and its effect on the force constants is left out. In our test, r²SCAN gave LiH 1.5 times its measured conductivity, and NaH 3 times a pressed pellet's.", "A separate calculation of its harmonic spectrum, by frozen waves, found no imaginary mode at its own wavevectors.", "The remaining notes are on the crystal's structure and ground state.", "The magnetic order is undecided, since the lowest states are too close to rank with confidence.", "The gap depends on the order: in r²SCAN and on the same k-points, another state, with opposed spins and no net moment, has a gap of 0.31 eV.", "The ground state's bands, in r²SCAN, touch or overlap only slightly, and that functional can close a real gap.", "Spin–orbit coupling takes the ground state's density of states at the Fermi level from 0.02 to 0.12 per eV per atom."]}, "run_times": {"this_property": ["Drawing of randomly displaced supercells: 1 s on 4 vCPUs (Intel Xeon).", "r²SCAN single point, 96 runs (spin-polarised): from 33 s (33 atoms, 72 k-points) to 13 min (55 atoms, 60 k-points) on 16 vCPUs, summing to 5.3 h.", "phono3py and FourPhonon, phonon Boltzmann transport with three-phonon scattering and randomly sampled four-phonon processes, after a fit of force constants to given forces (11 atoms, 729 three-phonon q-points): 2.4 min on 16 vCPUs (AMD EPYC).", "Together these used 86 vCPU-hours."]}}